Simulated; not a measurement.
{"formula": "K3Ca2VF9", "space_group": "P-3m1", "property": "magnetic ground state among collinear orders", "method": {"name": "r²SCAN+U (U = 1 eV on V)", "program": "dft", "known_error": "On oxides and halides with a U in our tests, it told rightly whether a magnet has a net moment or is an antiferromagnet in 158 of 184, missed measured ordered moments by 0.3 μB on average, and gave an order to 10 of 11 that really have none. Its competing phases and elements may have used any of our builds. Put on one zero, their energies agreed within 0.13 meV per atom in nine of ten, but about one magnetic run in fifty ended in another state."}, "notes": ["The moments are spins alone, and a site's is that within a sphere whose radius is about 0.4 of its atom's shortest bond.", "In our tests on five chlorides and bromides, the gap in r²SCAN with a U was up to 1.5 eV too narrow. We have tested no fluoride, whose gap may be several eV too narrow."], "caution": "Some of these results are doubtful; see the notes after them.", "values": {"magnetic_order": "ferromagnetic", "kind_of_order_is_decided_in_this_method": false, "net_moment_μB_per_formula_unit": 3.0, "magnetisation_T": 0.14, "site_moments_μB": {"V": 2.26}, "list_of_orders": [{"order": "spins opposed in 2/3 of the V–V pairs at 6.10 Å and all at 7.49 Å", "energy_meV_per_magnetic_atom": -0.2}, {"order": "spins opposed in 2/3 of the V–V pairs at 6.10 Å and none at 7.49 Å", "energy_meV_per_magnetic_atom": -0.2}, {"order": "spins opposed in none of the V–V pairs at 6.10 Å and all at 7.49 Å", "energy_meV_per_magnetic_atom": 0.0}, {"order": "parallel spins", "energy_meV_per_magnetic_atom": 0}]}, "structure": {"cell": {"a": 6.101, "c": 7.487}, "sites": [["K", "1a", 0, 0, 0], ["K", "2d", "1/3", "2/3", 0.3389], ["Ca", "2d", "1/3", "2/3", 0.8253], ["V", "1b", 0, 0, 0.5], ["F", "3e", 0.5, 0, 0], ["F", "6i", 0.1612, 0.8388, 0.6576]], "relaxed_in": "r²SCAN+U (U = 1 eV on V)", "starting_structure": "a calculated one from the Alexandria database"}, "ground_state": {"method": "r²SCAN+U", "program": "dft", "energy_above_hull_meV_per_atom": 23}, "notes_on_the_results": {"notes": ["By their coarse meshes of k-points, the list's energies can be several meV off.", "The lowest orders that were compared lie within 1 meV per magnetic atom of each other, so in this method the crystal would order only below about 10 K, if at all, unless other pairs of spins couple more strongly.", "The magnetic order is undecided, since the lowest states are too close to rank with confidence. One of them has opposed spins and no net moment, and the values are for another.", "No state is clearly lower than this one, of those found from five collinear starts. The list's distances and energies, per V, are from rougher runs with fewer k-points, on the structure relaxed from parallel spins. With the full k-points, and relaxed only where that promised a gain, the best other state lies 0.2 meV per V lower. That is so slight that parallel spins are shown by convention. The gap depends on the order: in r²SCAN+U and on the same k-points, another state, with opposed spins and no net moment, has a gap that is 0.05 eV wider. The list leaves out the state without moments, which lies at +3346."]}}